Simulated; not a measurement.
{"formula": "Ba3Ca2Si2N6", "space_group": "C2/c", "property": "large polarons", "method": {"name": "r²SCAN, by Fröhlich's model and Feynman's solution of it, from the band masses, the Born charges and the vibrations at Γ", "program": "dft", "known_error": "In our tests on six simple semiconductors and halides, the electrons' coupling lay within 20% of the value that follows from measurements in five (listed by Devreese, arXiv:cond-mat/0004497) and was half of it in CuCl (whose measured phonon we took from memory), and holes, edges of d or f bands and compounds of Pb, Bi or Po weren't tested."}, "notes": ["Masses are in electron masses, at the polar phonons' energy from each band edge, and α is the Fröhlich coupling. The model leaves out short-range forces, which can trap a carrier whatever its α.", "Here k is in the reciprocal vectors of the cell that is given.", "The remaining notes are on the crystal's structure and ground state.", "The gap in r²SCAN is typically 20 to 30% too narrow, by our tests."], "values": {"electron_frohlich_coupling": 1.76, "electron_polaron_binding_meV": 86, "electron_polaron_mass_m_e": 0.8, "hole_frohlich_coupling": 3.31, "hole_polaron_binding_meV": 165, "hole_polaron_mass_m_e": 4.6, "mean_longitudinal_polar_phonon_meV": 48}, "structure": {"cell": {"a": 10.06, "b": 6.833, "c": 13.288, "beta": 101.51}, "sites": [["Ba", "4e", 0, 0.0964, 0.25], ["Ba", "8f", 0.0599, 0.2373, 0.9923], ["Ca", "8f", 0.152, 0.4406, 0.7174], ["Si", "8f", 0.221, 0.3511, 0.4205], ["N", "8f", 0.0637, 0.4535, 0.3707], ["N", "8f", 0.1671, 0.1036, 0.6613], ["N", "8f", 0.2126, 0.0908, 0.4461]], "relaxed_in": "r²SCAN", "starting_structure": "a calculated one from the Materials Project"}, "ground_state": {"method": "r²SCAN", "program": "dft", "energy_above_hull_meV_per_atom": 0, "magnetic_order": "none"}, "notes_on_the_results": {"notes": ["ε∞ is 5.36 and ε₀ is 17.6, and 1/ε∞ − 1/ε₀, as a mean over directions, is 0.130. The longitudinal polar modes that screen most lie between 21 and 104 meV. One mean stands for them only roughly.", "Electrons, at Γ: the conductivity mass is 0.57, and α uses ⟨√m⟩² = 0.58. Summed over the polar modes, α is 1.76, and with a mean phonon of 48 meV the length √(ħ/2mω) is 11.7 Å. The polaron is bound by 86.0 meV, and its mass is 0.80.", "Holes, at the zone-boundary point k = (1, 0, 0): the conductivity mass is 1.8, and α uses ⟨√m⟩² = 2.1. Summed over the polar modes, α is 3.31, and with a mean phonon of 48 meV the length √(ħ/2mω) is 6.2 Å. The polaron is bound by 165 meV, and its mass is 4.6. With the band's anisotropy, the coupling is taken to add to the polaron's mass as α = 4.09 would in a round band. By direction and band, the masses run from about 0.89 to 6.7 or more, so one mass stands for them only roughly."]}, "run_times": {"this_property": ["r²SCAN DFPT Γ-point phonons, permittivity and Born charges with their ground state (26 atoms, 36 k-points, further k-points of its own for the field's response): 2.3 min on 16 vCPUs (AMD EPYC).", "r²SCAN single point with band energies, 2 runs (26 atoms, 24 k-points, bands at 105 k-points): 19 to 24 s each on 16 vCPUs (AMD EPYC).", "r²SCAN single point with band energies, 2 runs (26 atoms, 24 k-points, bands at 8 k-points): 24 to 28 s each on 4 vCPUs (AMD EPYC).", "Together these used 51 vCPU-minutes."]}}